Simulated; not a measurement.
{"formula": "MgB2", "space_group": "P6/mmm", "property": "the elastic constants, and the bulk, shear and Young's moduli, in a hybrid", "method": {"name": "small strains in a hybrid, starting from the crystal as relaxed in PBE0", "program": "dft", "run_in": "PBE0", "as_run": ["The DFT code strained the relaxed crystal in PBE0. Its stresses are corrected for a coarse k-mesh by runs of r²SCAN. r²SCAN has next to no gap there, so that correction is rough. With unscreened exchange a metal's shear constants may be further off."], "in_general": "The crystal is strained slightly along each independent direction, in the hybrid that relaxed it and its own magnetic order. Each cell's atoms are relaxed on a coarse k-mesh, and r²SCAN's change of stress on a fine one corrects for that, except in a magnetic or correlated insulator, or where a strain nearly closes r²SCAN's gap. The moduli are Hill's means at 0 K. The DFT code relaxes the crystal and each strained cell's atoms, and gives the stresses. Our own scripts combine them and fit the constants."}, "caution": "Some of these results are doubtful; see the notes after them.", "values": {"bulk_modulus_in_GPa": 153, "shear_modulus_in_GPa": 127, "Young's_modulus_in_GPa": 299}, "structure": {"cell": {"a": 3.074, "c": 3.49}, "sites": [["Mg", "1a", 0, 0, 0], ["B", "2d", "1/3", "2/3", 0.5]], "relaxed_in": "PBE0", "starting_structure": "a measured one from the Crystallography Open Database"}, "notes_on_the_results": {"notes": ["The DFT code strained the relaxed crystal in PBE0. Its stresses are corrected for a coarse k-mesh by runs of r²SCAN. r²SCAN has next to no gap there, so that correction is rough. With unscreened exchange a metal's shear constants may be further off.", "Elastic constants in GPa (atoms relaxed under strains of about 2%, x along a and y in the plane of a and b): C₁₁ = 436, C₁₂ = 71.7, C₁₃ = 23.6, C₃₃ = 300, C₄₄ = 77.8.", "A polycrystal, by Hill's mean: bulk modulus 153 GPa, shear modulus 127 GPa, Young's modulus 299 GPa, Poisson's ratio 0.17.", "With 1,210 k-points on the coarse mesh in place of 900, the bulk and shear moduli are 152 and 119 GPa, and single strains' stiffnesses move by up to 27%.", "Held at the hybrid's lattice and not its own, and with its atoms relaxed, r²SCAN gives a bulk modulus of 154 GPa and a shear modulus of 130 GPa."], "on_the_method": {"caveats": ["With 1,210 k-points on the coarse mesh in place of 900, the bulk and shear moduli are 152 and 119 GPa, and single strains' stiffnesses move by up to 27%."]}}, "run_times": {"this_calculation": ["r²SCAN relaxation in a fixed cell for the elastic constants, 5 runs (3 atoms, 12,096 k-points): from 3 s (1 step) to 18 s (5 steps) on 16 vCPUs (AMD EPYC), summing to 45 s.", "PBE0 relaxation in a fixed cell for the elastic constants, 4 runs (3 atoms, 900 k-points): from 8 s (1 step) to 2.0 min (6 steps) on 16 vCPUs, summing to 3.6 min.", "r²SCAN single point for the elastic constants, 10 runs (3 atoms): from 2 s (900 k-points) to 6 s (12,096 k-points) on 4 vCPUs (Intel Xeon), summing to 35 s.", "r²SCAN single point for the elastic constants, 2 runs (3 atoms, 12,096 k-points): 7 to 11 s each on 16 vCPUs (Intel Xeon).", "PBE0 single point for the elastic constants, 4 runs (3 atoms, 1,210 k-points): 15 to 61 s each on 16 vCPUs, summing to 2.4 min.", "Together these used 1.9 vCPU-hours."]}}